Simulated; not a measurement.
{"formula": "Ag5Os2Cl12", "space_group": "P-1", "property": "plasma frequency and Fermi velocity", "method": {"name": "r²SCAN+rVV10", "program": "The DFT code and BoltzTraP2 26.3.1", "known_error": "In our tests on 28 metals, its plasma frequencies missed the measured ones by 13% in the median and were mostly too high, most of all in the magnets Fe and FeSn, at 1.7 and 2.6 times the measured."}, "notes": ["BoltzTraP2 interpolated the bands from 595 irreducible k-points. The sums over the Fermi surface are at 300 K, without spin–orbit coupling. The plasma frequency is Drude's, unscreened. All electrons are taken to have one mean free path λ, which isn't calculated. Correlations that make electrons heavier are left out."], "caution": "The crystal's structure or ground state is in some doubt; see the notes after the results.", "structure": {"cell": {"a": 7.59, "b": 7.321, "c": 9.122, "alpha": 109.98, "beta": 105.77, "gamma": 90.61}, "sites": [["Ag", "1a", 0, 0, 0], ["Ag", "2i", 0.0425, 0.5643, 0.2115], ["Ag", "2i", 0.4328, 0.6459, 0.9205], ["Os", "2i", 0.387, 0.9894, 0.5535], ["Cl", "2i", 0.1278, 0.7501, 0.8102], ["Cl", "2i", 0.1268, -0.057, 0.3385], ["Cl", "2i", 0.3361, 0.6624, 0.4982], ["Cl", "2i", 0.2321, 0.363, 0.0228], ["Cl", "2i", 0.3196, 0.3045, 0.6478], ["Cl", "2i", 0.5392, 1.0194, 0.8148]], "relaxed_in": "r²SCAN+rVV10", "starting_structure": "a calculated one from the Alexandria database"}, "values": {"plasma_frequency_eV": 0.96, "rms_fermi_velocity_1e5_m_per_s": 1.62, "resistivity_times_mean_free_path_1e-16_ohm_m2": 89.4, "lowest_plasma_frequency_eV": 0.48, "highest_plasma_frequency_eV": 1.46, "resistivity_times_mean_free_path_along_best_axis_1e-16_ohm_m2": 40.6, "resistivity_times_mean_free_path_along_worst_axis_1e-16_ohm_m2": 299}, "ground_state": {"method": "r²SCAN+rVV10", "program": "dft", "energy_above_hull_meV_per_atom": 58, "magnetic_order": "none"}, "notes_on_the_results": {"notes": ["The plasma frequency is 1.46 eV along [011], 0.63 at 5° from [1−11] and 0.48 at 14° from [110], with a root mean square of 0.96. On their own k-mesh, these sums have 0.32 states per eV and atom at the Fermi level.", "The resistivity times λ is 40.6 × 10⁻¹⁶ Ω m² along [011], 179 at 4° from [1−11] and 299 at 16° from [110], with a harmonic mean of 89.4.", "The remaining notes are on the crystal's structure and ground state.", "The crystal's relaxation moved far from the starting structure.", "In our runs, under 1% of the halogen-rich crystals that began from a measured structure were metals without moments. So the real crystal may distort, split its valences or take moments, and have a gap, though HSE06 seldom opened one in such a metal's own structure."]}, "run_times": {"this_property": ["r²SCAN+rVV10 single point with band energies, 5 runs (19 atoms, 120 k-points): from 44 s (bands at 91 k-points) to 86 s (bands at 595 k-points) on 16 vCPUs (Intel Xeon), summing to 4.8 min.", "BoltzTraP2, band interpolation and Boltzmann transport, 3 runs (19 atoms, 5 bands): from 3 s (91 irreducible k-points) to 4 s (595 irreducible k-points) on 4 vCPUs (AMD EPYC), summing to 11 s.", "Together these used 78 vCPU-minutes."]}}